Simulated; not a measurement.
{"material": "amorphous Sn₅₅Ga₂₅Si₂₀ oxide", "nominal_atomic_percent": {"Ga": 8.7, "O": 65.22, "Si": 6.96, "Sn": 19.13}, "how_its_cells_were_made": "The learned potential PET-MAD-S 1.6 cooled 6 melts of about 100 atoms (starting temperature 3200 to 3800 K) at 71 to 83 K/ps, with its pressure corrected to DFT's, to 45% of their starting temperature, and then to 300 K in a few ps. VASP, in r²SCAN+rVV10 without spin, then relaxed each glass's atoms and volume at 0 K. Springs kept the hot anions from pairing. So fast a quench leaves more disorder than a real glass has, and the composition may really crystallise or unmix.", "cell": "Number 3 of 6. One cell's values scatter about the glass's.", "atoms_in_the_cell": {"Ga": 8, "O": 64, "Si": 7, "Sn": 19}, "structure": {"method": "A learned potential's quench, last relaxed in r²SCAN+rVV10 by our DFT code.", "cubic_cell_side_angstrom": 10.713, "positions_angstrom": {"Ga": [[5.48, 7.96, 7.77], [5.69, 1.58, 3.61], [7.7, 0.15, 1.32], [2.15, 1.15, 0.67], [5.22, 1.03, 7.16], [10.25, 2.61, 0.28], [5.45, 4.79, 7.67], [3.18, 7.6, 5.32]], "O": [[1.66, 10.39, 4.75], [3.01, 4.48, 2.11], [4.47, 6.27, 8.17], [3.16, 3.57, 5.53], [3.51, 5.91, 4.38], [7.26, 0.44, 3.16], [4.94, 7.99, 5.95], [1.32, 7.66, 5.17], [10.05, 0.2, 3.36], [0.51, 4.94, 4.62], [7.15, 4.53, 1.41], [7.94, 3.06, 4.31], [1.3, 2.43, 3.96], [5.08, 1.18, 9.1], [8.89, 3.54, 10.0], [6.16, 2.32, 1.97], [4.86, 6.11, 1.22], [2.17, 5.13, 7.7], [4.1, 0.7, 3.83], [5.54, 9.33, 1.6], [9.56, 6.93, 2.93], [2.78, 2.14, 9.63], [7.06, 4.99, 8.53], [2.36, 6.86, 9.74], [6.86, 10.68, 10.34], [5.51, 5.07, 5.83], [5.02, 3.68, 3.69], [4.9, 3.6, 10.47], [2.58, 7.78, 7.27], [8.2, 8.99, 8.78], [1.19, 2.65, 1.1], [9.68, 8.74, 5.47], [9.92, 3.94, 1.95], [7.64, 7.01, 0.44], [5.44, 8.42, 9.48], [4.64, 3.19, 7.88], [2.92, 8.48, 1.12], [10.43, 6.71, 6.89], [7.08, 7.21, 7.11], [1.28, 2.22, 6.77], [8.6, 0.86, 8.67], [3.1, 9.91, 9.12], [0.07, 7.79, 0.61], [0.7, 8.76, 2.92], [7.33, 8.61, 4.06], [6.23, 6.44, 3.3], [1.88, 0.17, 2.29], [0.18, 2.15, 9.24], [6.02, 1.71, 5.52], [3.47, 0.75, 6.8], [0.68, 10.5, 7.2], [1.09, 10.71, 10.39], [8.39, 5.89, 5.37], [9.21, 6.25, 9.35], [7.68, 2.97, 7.01], [10.0, 4.21, 7.24], [3.94, 0.54, 0.9], [0.15, 8.51, 8.95], [8.44, 9.17, 1.33], [8.87, 1.6, 1.16], [1.28, 6.26, 2.33], [8.54, 0.85, 5.77], [6.38, 10.34, 7.6], [3.62, 8.24, 3.56]], "Si": [[0.17, 7.46, 2.18], [4.28, 4.54, 4.85], [4.32, 2.59, 9.37], [2.83, 6.48, 8.27], [7.51, 10.44, 8.79], [7.62, 2.17, 5.62], [0.81, 10.3, 3.38]], "Sn": [[5.06, 4.14, 1.67], [1.76, 8.73, 10.17], [3.72, 9.91, 2.47], [8.68, 5.88, 7.42], [3.27, 6.66, 2.23], [8.6, 10.12, 4.45], [9.26, 2.61, 8.2], [1.18, 4.14, 6.35], [9.18, 8.13, 10.2], [2.49, 1.45, 5.2], [0.56, 8.59, 6.91], [6.6, 6.97, 5.15], [6.89, 7.89, 2.1], [10.2, 6.75, 4.84], [1.13, 3.96, 2.74], [7.82, 5.18, 10.38], [4.85, 10.11, 10.2], [1.69, 0.85, 8.45], [8.14, 3.04, 2.37]]}}, "density": {"method": "The volume that VASP's r²SCAN+rVV10 gave after the learned potential's quench.", "known_error": "It was 4% from the measured density (root mean square) in 45 oxide glasses and dense films.", "g_per_cm3": 5.45}, "thermal_conductivity": {"method": "Calculated by the harmonic theory of Allen and Feldman, in r²SCAN+rVV10 without spin, by our plane-wave PAW DFT code. That relaxed the cell's atoms again at its volume, to 0.003 eV/Å, and found its force constants by perturbation theory, at 500 eV and Γ. They were interpolated to 4×4×4 wavevectors, with the long-ranged forces of the Born charges. A mode's diffusivity sums its couplings to the others by the heat flux, and we gave that sum's delta function a Gaussian's standard deviation of 1.2 meV, which is four spacings of the lower half of the modes. The modes have Bose–Einstein statistics, and the structure is frozen at every temperature. Anharmonicity, the long free paths of sound waves, any electrons' heat and a film's interfaces are left out.", "known_error": "It usually reads low, and it failed its check on films. For about 55 bulk oxide glasses at room temperature, it gave a median 0.8 of the measured value, and 0.65 to 1.1 for eight in ten. About a quarter of those were measured as diffusivities, which we multiplied by our own heat capacities. For 19 oxide and nitride films the median was 0.8 too, but that range was 0.5 to 1.6, and it predicted the changes between one laboratory's films no better than assuming none. In–Zn and In–Ga–Zn oxides read 0.45 to 0.75, and no oxide of Hf or Zr could be checked. Other temperatures are nearly unchecked, and the cold values can be much lower still, as Si₃N₄'s was at 100 K.", "at_300_k_w_per_m_k": 0.716, "along_x_y_and_z_at_300_k_w_per_m_k": [0.696, 0.678, 0.772], "by_temperature_w_per_m_k": {"100 K": 0.401, "150 K": 0.531, "200 K": 0.616, "250 K": 0.675, "300 K": 0.716, "400 K": 0.766, "500 K": 0.794, "600 K": 0.811}}, "dielectric_response": {"method": "Perturbation theory in r²SCAN+rVV10 by our DFT code, on a shifted 2×2×2 mesh, with the ions' part from the harmonic modes at Γ. One soft mode can dominate that part in a cell.", "known_error": "These weren't themselves checked against measurements. In 356 oxide cells both constants were a median 2% above those of a method in VASP, whose static constant erred by about 25% against measured oxides. That one was 1.6 to 1.8 times too high for five of nine films with much La or Zr, and only 0.4 to 0.6 of the four highest measured constants, those of Nb₂O₅, SrTa₂O₆, LaLuO₃ and a bismuth borate.", "electronic_dielectric_constant": 3.7, "static_dielectric_constant": 11.6, "mean_born_charges_e": {"Ga": 3.08, "O": -1.95, "Si": 3.33, "Sn": 4.06}}, "run_times": ["r²SCAN+rVV10 relaxation, perturbation theory with a field and Allen–Feldman sums in our DFT code (98 atoms): 626 s on 16 vCPUs (AMD EPYC)."]}